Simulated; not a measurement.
{"formula": "C22H30N4O2", "space_group": "P-1", "property": "Bader charges", "method": {"name": "r²SCAN+rVV10, with Bader's analysis of the density", "program": "our DFT code", "known_error": "In our tests on over 100 crystals, our DFT code's and VASP's mean charges of an element differed by 0.01 e in the median, and by about 0.3 e at most, in perchlorates, where our DFT code's match a calculation with all the electrons."}, "notes": ["Sites are numbered by element in the order of the structure's list, and are given only where an element's atoms differ by 0.05 e or more.", "A Bader charge is not an oxidation state: in a salt it's usually smaller, and in an alloy it also counts how the atoms share the space.", "Our own script averages the atoms' charges, and gives any maximum of the density on a bond between two like atoms of a non-metal or metalloid to those atoms."], "caution": "The crystal's structure or ground state is in some doubt; see the notes after the results.", "structure": {"cell": {"a": 6.759, "b": 8.156, "c": 9.533, "alpha": 78.25, "beta": 68.61, "gamma": 82.96}, "sites": [["C", "2i", 0.0428, 0.1656, 0.0687], ["C", "2i", 0.0478, 0.4094, 0.1824], ["C", "2i", 0.0508, 0.456, 0.7478], ["C", "2i", 0.0623, 0.6931, 0.8632], ["C", "2i", 0.2116, 0.2004, 0.4773], ["C", "2i", 0.2522, 0.1588, 0.6276], ["C", "2i", 0.2708, 0.4148, 0.72], ["C", "2i", 0.2808, 0.6488, 0.8391], ["C", "2i", 0.3511, 0.864, 0.2532], ["C", "2i", 0.3819, 0.5139, 0.7686], ["C", "2i", 0.4016, 0.7556, 0.3877], ["H", "2i", 0.0407, 0.6181, 0.2861], ["H", "2i", 0.1036, 0.1439, 0.7246], ["H", "2i", 0.1192, 0.1045, 0.4683], ["H", "2i", 0.122, 0.3205, 0.4682], ["H", "2i", 0.2114, 0.1381, 0.0521], ["H", "2i", 0.216, 0.379, 0.1615], ["H", "2i", 0.1817, 0.8998, 0.2859], ["H", "2i", 0.2937, 0.8306, 0.9308], ["H", "2i", 0.3425, 0.0384, 0.6353], ["H", "2i", 0.3599, 0.2079, 0.3793], ["H", "2i", 0.3183, 0.639, 0.4267], ["H", "2i", 0.3466, 0.8203, 0.4862], ["H", "2i", 0.396, 0.7975, 0.1567], ["H", "2i", 0.4367, 0.9793, 0.2155], ["H", "2i", 0.4529, 0.5151, 0.2438], ["O", "2i", 0.3935, 0.7372, 0.8858], ["N", "2i", 0.0587, 0.9321, 0.9716], ["N", "2i", 0.3716, 0.2835, 0.6481]], "relaxed_in": "r²SCAN+rVV10", "starting_structure": "a measured one from the Crystallography Open Database"}, "values": {"mean_charges_e": {"C": 0.21, "H": 0.07, "O": -1.22, "N": -1.07}, "charges_of_unlike_sites_e": {"C1": 0.61, "C2": -0.03, "C3": -0.03, "C4": 0.01, "C5": -0.03, "C6": 0.38, "C7": 0.48, "C8": 0.57, "C9": -0.03, "C10": -0.01, "C11": 0.39, "H1": 0.03, "H2": 0.04, "H3": 0.0, "H4": 0.01, "H5": 0.07, "H6": 0.07, "H7": 0.01, "H8": 0.62, "H9": 0.02, "H10": 0.04, "H11": 0.03, "H12": 0.02, "H13": 0.02, "H14": 0.02, "H15": 0.05, "N1": -0.87, "N2": -1.26}, "mean_basin_volumes_Å3": {"C": 9.4, "H": 6.2, "O": 17.3, "N": 12.1}}, "ground_state": {"method": "r²SCAN+rVV10", "program": "our DFT code", "energy_above_hull_meV_per_atom": 157, "magnetic_order": "none"}, "notes_on_the_results": {"notes": ["The remaining notes are on the crystal's structure and ground state.", "Its volume ends 6% smaller than in the measured structure from which it began. The calculation leaves out thermal and zero-point expansion.", "In our tests on crystals of molecules, so narrow a gap in r²SCAN+rVV10 was typically 25 to 40% narrower than HSE06's, which may itself be too narrow."]}, "run_times": {"this_property": ["Our DFT code, r²SCAN+rVV10 single point with Bader charges (58 atoms, 96 k-points): 59 s on 16 vCPUs (Intel Xeon)."]}}